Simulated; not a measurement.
{"formula": "Sc2InSe", "space_group": "P6_3/mmc", "property": "relaxed structure and formation energy", "method": {"name": "r²SCAN", "program": "dft", "known_error": "On compounds other than oxides and halides in our tests, it missed measured formation enthalpies by 0.06 eV per atom and volumes by 1.6% on average. Its competing phases and elements may have used any of our builds. Put on one zero, their energies agreed within 0.13 meV per atom in nine of ten, but about one magnetic run in fifty ended in another state."}, "notes": ["A learned potential took the relaxation's first steps, and DFT finished it. No distortion of lower symmetry was looked for, except any that an order of spins or orbitals brings, so the crystal may be unstable against one.", "The hull is built from a list of measured and predicted phases of these elements, in the same method. Most of those were relaxed by a learned potential and then loosely by DFT, which in a few left the potential's cell as it was.", "In our tests the cohesive energies of 22 transition metals missed by 0.4 eV per atom on average, and a compound carries its elements' errors in proportion.", "The states at the Fermi level are averaged over about 0.1 eV.", "Our list of phases has no other structure of this formula, so none was compared."], "values": {"formation_energy_eV_per_atom": -1.134, "energy_above_hull_meV_per_atom": 62, "cohesive_energy_eV_per_atom": 4.38, "band_gap_eV": 0.0, "states_at_fermi_level_per_eV_per_atom": 0.61, "unenhanced_sommerfeld_coefficient_mJ_per_K2_per_mol_of_atoms": 1.44, "density_g_per_cm3": 5.23, "volume_Å3_per_atom": 22.52, "magnetic_order": "none", "dimensions_of_bonding": 3, "is_polar": false, "nearest_neighbours_Å": {"Sc–Se": 2.67, "Sc–In": 3.06}, "neighbours": {"Sc": "3 Se at 2.67 Å, 3 In at 3.06 Å and 6 Sc at 3.69 Å", "In": "6 Sc at 3.06 Å and 6 In at 3.69 Å [distorted anticuboctahedron]", "Se": "6 Sc at 2.67 Å [SeSc₆ octahedron]"}, "lowest_mixture_of_other_formulas": [{"formula": "ScIn", "space_group": "P4/mmm", "share_of_atoms": 0.5, "formation_energy_eV_per_atom": -0.556, "structure_is_from": "the Materials Project"}, {"formula": "ScSe", "space_group": "P6_3/mmc", "share_of_atoms": 0.5, "formation_energy_eV_per_atom": -1.836, "structure_is_by_analogy": true}], "energy_above_that_mixture_meV_per_atom": 62}, "structure": {"cell": {"a": 3.691, "c": 15.27}, "sites": [["Sc", "4f", "1/3", "2/3", 0.6059], ["In", "2c", "1/3", "2/3", 0.25], ["Se", "2a", 0, 0, 0]], "relaxed_in": "r²SCAN", "before_relaxation": {"source": "a calculated one from the Alexandria database", "space_group": "P6_3/mmc", "cell": {"a": 3.683, "c": 15.444}, "sites": [["Sc", "4f", "1/3", "2/3", 0.6052], ["In", "2c", "1/3", "2/3", 0.25], ["Se", "2a", 0, 0, 0]]}}, "notes_on_the_results": {"notes": ["Through its 3 Se, Sc shares edges with 3 Sc, and corners with 9 Sc (Sc–Se–Sc 87 to 180°). That count leaves out In.", "The formation energy is relative to hcp Sc (ferromagnetic in r²SCAN, unlike the real metal; the moments lower that metal by about 40 meV per Sc atom), tetragonal In and trigonal Se.", "The ScSe in the mixture lies 33 meV per atom below a measured form, which is in space group Fm-3m (COD 1537916).", "No lower state came from starting with parallel or opposed spins."]}, "run_times": {"relaxation_and_ground_state": ["The learned potential PET-MAD, first guess at the structure, which DFT may not use (8 atoms): 14 s on 4 vCPUs (AMD EPYC).", "r²SCAN single point, 11 runs: from 6 s (8 atoms, 300 k-points, light settings) to 33 s (16 atoms, 150 k-points, spin-polarised, light settings) on 4 vCPUs, summing to 2.5 min.", "r²SCAN relaxation (8 atoms, 300 k-points, 5 steps): 21 s on 4 vCPUs (Intel Xeon Platinum 8488C).", "r²SCAN single point with band energies (8 atoms, 363 k-points, bands at 125 k-points): 15 s on 4 vCPUs (Intel Xeon 6975P-C).", "Together these used 13 vCPU-minutes."]}}